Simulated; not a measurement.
{"formula": "BaSr2As2", "space_group": "P-3m1", "property": "point defect", "of": {"defect": "O on As's site"}, "method": {"name": "r²SCAN+rVV10 supercell at one k-point, searched from several starting structures in PBEsol, corrected for its size, and set against HSE06's band edges", "program": "VASP 6.6.1, with our DFT code for the band edges and the permittivity, and pydefect 0.10.1 for the correction"}, "notes": ["Charges from +1 to −1 were calculated, in a supercell of 50 atoms whose images lie 11.9 Å apart. There, at one mean-value k-point, away from Γ, VASP relaxed 13 defect structures with PBEsol, and then, with r²SCAN+rVV10, the best at each charge that the defect held. A relaxation stops, often at its first step in the second functional, once it is predicted to gain under 4 meV more in the first or 8 meV in the second, and that gain is counted. One that runs out of steps may have up to 50 meV left. The size correction (after Kumagai and Oba) uses a static permittivity of 13.6 to 15.8 by axis.", "O₂ is taken as no richer than at 1000 K and 1 bar, and all else is at 0 K.", "Only the nearest neighbours are listed, so longer bonds may be left out.", "The remaining notes are on the crystal's structure and ground state.", "The gap in r²SCAN+rVV10 is typically 20 to 30% too narrow, by our tests."], "values": {"host_band_gap_eV": 2.02, "stable_charges": [1, 0], "transition_levels": [{"charges": "+1/0", "above_valence_band_eV": 1.5, "below_conduction_band_eV": 0.52}], "formation_energy_with_fermi_level_at_valence_band_top_eV": {"+1": 0.31, "0": 1.81, "-1": 3.94}, "formation_energy_with_fermi_level_in_mid_gap_eV": 1.32, "growth_for_these_energies": {"favours_the_defect": "most", "chemical_potentials_from_elements_at_0_K_eV": {"O": -5.81, "As": -2.18}, "in_equilibrium_with": ["solid Ba₃As₂ (structure by analogy)", "solid Sr₃As₂ (structure by analogy)", "solid Ba₂₀As₁₃ from the Materials Project", "solid Ba₂Sr₂As₂O from Alexandria"]}, "unpaired_electrons": {"+1": 0, "0": 1}, "capture_of_a_carrier": {"charge_before": 0, "captures": "hole", "zero_phonon_line_eV": 1.5, "relaxation_energy_eV": 0.54, "mean_phonon_energy_meV": 22, "huang_rhys_factor": 24.7, "classical_barrier_to_nonradiative_capture_eV": 0.43, "emission_peak_if_radiative_eV": 0.97, "emission_width_at_300_K_eV": 0.4}}, "structure": {"cell": {"a": 5.116, "c": 7.905}, "sites": [["Ba", "1a", 0, 0, 0], ["Sr", "2d", "1/3", "2/3", 0.3496], ["As", "2d", "1/3", "2/3", 0.7591]], "relaxed_in": "r²SCAN+rVV10", "starting_structure": "a calculated one from the Alexandria database"}, "ground_state": {"method": "r²SCAN+rVV10", "program": "our DFT code", "energy_above_hull_meV_per_atom": 2, "magnetic_order": "none"}, "notes_on_the_results": {"notes": ["Aligned by the mean electrostatic potential, HSE06's valence-band top lies 0.21 eV below r²SCAN+rVV10's, and its conduction-band bottom 0.15 eV above r²SCAN+rVV10's, whose gap is 1.67 eV with the supercell's settings. Unless it is said below, a deep level stays put while those edges move, so its depth changes by that edge's shift.", "No negative state was found to be stable in the gap (though the crossing (0/−1) lies only 0.10 eV inside the conduction band).", "At a charge of +1, it has 4 Sr at 2.45 to 2.50 Å, where As had 4 Sr at 3.08 to 3.24 Å and 3 Ba at 3.51 Å (of which 3 Ba are now 4.63 to 4.72 Å away), and lies 1.3 Å off the site. At a charge of 0, with one unpaired electron and 49% of the atoms' spin on one O and three Ba, it has 4 Sr at 2.40 Å, where As had 4 Sr at 3.08 to 3.24 Å and 3 Ba at 3.51 Å (of which 3 Ba are now 4.83 to 4.93 Å away), and lies 1.7 Å off the site, and 3 Sr atoms have moved 0.7 to 0.9 Å off their sites.", "These energies put the crystal 2 meV per atom above its competing phases of other formulas, which is within the functional's error, so it is taken as level with them, which narrows the chemical potentials' range or fixes them.", "At a charge of 0 the defect can capture a hole from the valence-band top, which frees 1.50 eV. The atoms then move, by 5.2 amu^½ Å in mass-weighted distance, and give 0.54 eV to phonons, so the emission peaks at 0.97 eV. Of that relaxation, 0.13 eV is the correction for the cell's size, mostly for the ions' polarisation beyond it. The motion and its forces are only those within the cell. By the forces that set off that motion, the phonons' mean energy is 22 meV, and so the Huang–Rhys factor is 25. That makes the band 0.25 eV wide at half its height in the cold, and 0.40 eV at 300 K. The two states' parabolas cross 0.43 eV up, which is the classical barrier to capture without light. Any error in HSE06's gap passes into these energies. Stiff modes rule the phonons' mean energy, so the Huang–Rhys factor is a lower bound. In our tests in GaN, this method's emission peaks were 0.15 to 0.9 eV too low."], "on_the_method": {"known_error": "Twenty donors' levels were 0.15 eV from measured ones on average, but the seven deeper than 0.1 eV were 0.4 off and the worst 1.4; formation energies were 0.5 eV off for Schottky and Frenkel pairs, nearly all in halides, and a like calculation of neutral oxygen vacancies was 0.8 eV off."}}, "run_times": {"this_property": ["Our DFT code, r²SCAN single point, 2 runs (5 atoms): 7 s (75 k-points) and 9 s (288 k-points) on 4 vCPUs (AMD EPYC).", "Our DFT code, r²SCAN single point with band energies, 4 runs (5 atoms, 75 k-points): from 8 s (bands at 21 k-points) to 12 s (bands at 61 k-points) on 4 vCPUs (AMD EPYC), summing to 38 s.", "Our DFT code, HSE06 single point with band energies (5 atoms, 75 k-points, bands at 3 k-points): 32 s on 16 vCPUs (AMD EPYC).", "Our DFT code, r²SCAN single point with band energies (5 atoms, 144 k-points, bands at 4 k-points): 6 s on 4 vCPUs (AMD EPYC).", "Our DFT code, r²SCAN DFPT Γ-point phonons, permittivity and Born charges with their ground state (5 atoms, 108 k-points, further k-points of its own for the field's response): 24 s on 16 vCPUs (AMD EPYC).", "pydefect, finite-size charge corrections, 14 runs: 2 to 4 s each on 4 vCPUs, summing to 37 s.", "Its runs, timed or not, include those on the perfect crystal, and any on an element, but not those behind its hull of competing phases."]}}